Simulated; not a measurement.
{"formula": "LuV0.625Ni0.375O3", "space_group": "Pnma", "property": "random alloy", "of": {"alloy": "LuV1-xNixO3", "x": 0.375}, "method": {"name": "r²SCAN+U (U = 1 eV on V and 2.4 eV on Ni) on a special quasirandom cell of 80 atoms, at 0 K and without the entropy of mixing; the gap is HSE06's without spin–orbit coupling, from that cell's highest filled level to its lowest empty one", "program": "The DFT code, and icet 4.0 for the arrangement", "known_error": "In our tests on 44 magnetic insulators of 3d metals, HSE06 missed the measured gap, mostly an edge of absorption, by 0.7 eV on average, and was usually too wide."}, "notes": ["The gap is that of one small arrangement, whose outermost levels may lie on a few atoms, so it can differ in a larger cell.", "HSE06 can hold up the moments of an open d shell, and open a false gap in a compound that is really a metal, or make a real gap far too wide.", "r²SCAN+U can choose the wrong magnetic order for an end member, or give one to a crystal that really has none.", "The distances are means over each shared site's 6 nearest atoms.", "The formation energy is relative to hcp Lu (ferromagnetic in r²SCAN, unlike the real metal; the moments lower that metal by about 25 meV per Lu atom), V's fitted energy, Ni's fitted energy and O₂'s fitted energy."], "caution": "Some of these results are doubtful; see the notes after them.", "structure": {"cell": {"a": 5.558, "b": 7.502, "c": 5.171}, "sites": [["Lu", "4c", 0.0751, 0.25, 0.4778], [{"V": 0.625, "Ni": 0.375}, "4a", 0, 0, 0], ["O", "4c", 0.4544, 0.25, 0.6221], ["O", "8d", 0.1927, 0.5614, 0.6871]], "relaxed_in": "r²SCAN+U", "starting_structure": "one between the relaxed LuVO3 and LuNiO3, both begun in the structure of LuVO3, which is a calculated one from the Materials Project"}, "values": {"band_gap_eV": 1.48, "mixing_energy_meV_per_atom": -77.5, "interaction_parameter_eV_per_shared_site": -1.653, "formation_energy_eV_per_atom": -3.041, "net_spin_moment_μB_per_atom": 0.33, "mean_sizes_of_spin_moments_in_atomic_spheres_μB": {"V": 1.1, "Ni": 1.67}, "density_g_per_cm3": 8.53, "volume_Å3_per_atom": 10.78, "volume_above_vegards_law_percent": 0.8, "mean_nearest_neighbour_distances_Å": {"V–O": 1.97, "Ni–O": 2.06}}, "ground_state": {"method": "r²SCAN+U", "program": "dft", "energy_above_hull_meV_per_atom": 47}, "notes_on_the_results": {"notes": ["Among measured and predicted phases the hull is of LuVO4 (I4_1/amd), Lu2O3 (Ia-3), Ni and LuVO3 (Pnma), and lies 124 meV per atom below the end members in this structure, from which the mixing energy is taken.", "The cell's spins were started in the ferromagnetic order that was found for LuVO3, but any on Ni as they lie in LuNiO3, with its ions' orbitals filled as in the end members. No other start was tried, so a lower state may exist, and a real alloy's spins may be disordered. The mixing energy is taken from each end member's own lowest state, which for LuNiO3 is ferromagnetic.", "The structure is the supercell's average, in LuVO3's symmetry, and the atoms lie up to 0.15 Å from its sites. A learned potential took the relaxation's first steps, and DFT finished it.", "The lowest calculated mixture of competing phases rests on the fitted energy of Ni, with which that metal's compounds are usually off by 0.1 eV for each of its atoms, and seldom by over 0.3. Alloys and other metal-rich compounds of Ni are left out in r²SCAN+U, and one of them might lower the mixture."]}, "run_times": {"this_property": ["r²SCAN+U single point, 14 runs (20 atoms): from 8 s (24 k-points, spin-polarised, light settings) to 52 s (180 k-points, spin-polarised) on 4 vCPUs, summing to 6.1 min.", "r²SCAN+U single point, 17 runs (spin-polarised): from 15 s (20 atoms, 54 k-points, light settings) to 63 s (40 atoms, 96 k-points) on 16 vCPUs (AMD EPYC), summing to 8.3 min.", "r²SCAN+U search for the lowest filling of the orbitals, 6 runs (20 atoms, 18 k-points, spin-polarised, light settings): 28 s to 14 min each on 4 vCPUs, summing to 18 min.", "r²SCAN+U relaxation (20 atoms, 90 k-points, spin-polarised, 9 steps): 2.0 min on 4 vCPUs (AMD EPYC 9R45).", "r²SCAN+U relaxation, 2 runs (spin-polarised, 4 steps): 45 s (20 atoms, 192 k-points) and 65 s (40 atoms, 3×3×3 k-mesh) on 16 vCPUs (AMD EPYC).", "r²SCAN+U single point with band energies, 3 runs (20 atoms, 192 k-points, spin-polarised): from 30 s (bands at 7 k-points) to 2.5 min (bands at 74 k-points) on 4 vCPUs, summing to 4.3 min.", "The learned potential PET-OMat, first guess at the structure, which DFT may not use (20 atoms): 9 s on 4 vCPUs (Intel Xeon).", "r²SCAN+U single point, 9 runs (20 atoms): from 16 s (24 k-points, spin-polarised, light settings) to 31 s (48 k-points, spin-polarised) on 4 vCPUs (AMD EPYC), summing to 3.6 min.", "r²SCAN+U single point, 21 runs (spin-polarised): from 9 s (20 atoms, 210 k-points, light settings) to 55 s (40 atoms, 80 k-points, light settings) on 16 vCPUs, summing to 10 min.", "r²SCAN+U single point (80 atoms, 5×5×5 k-mesh, spin-polarised): 23 min on 32 vCPUs (AMD EPYC).", "r²SCAN+U relaxation, 9 runs (spin-polarised): from 34 s (20 atoms, 200 k-points, 6 steps) to 96 s (40 atoms, 4×4×4 k-mesh, 7 steps) on 16 vCPUs (AMD EPYC), summing to 7.7 min.", "r²SCAN+U relaxation, 2 runs (80 atoms, spin-polarised): 15 min (60 k-points, 6 steps) and 32 min (5×5×5 k-mesh, 2 steps) on 32 vCPUs (AMD EPYC).", "r²SCAN+U single point with band energies, 6 runs (20 atoms, 420 k-points, spin-polarised): from 31 s (bands at 30 k-points) to 73 s (bands at 302 k-points) on 16 vCPUs (AMD EPYC), summing to 4.8 min.", "r²SCAN+U single point with band energies, 5 runs (80 atoms, 5×5×5 k-mesh, spin-polarised): from 18 min (bands at 63 k-points) to 29 min (bands at 64 k-points) on 32 vCPUs (AMD EPYC), summing to 2.1 h.", "The learned potential PET-OMat, relaxations of the shaken end members, with the choice of their supercell (80 atoms): 42 s on 4 vCPUs (AMD EPYC).", "icet and the learned potential PET-OMat, search for a special quasirandom structure, and its relaxation to start DFT from (80 atoms): 4.4 min on 4 vCPUs (AMD EPYC).", "r²SCAN+U relaxation, with its SCF unconverged (80 atoms, 60 k-points, spin-polarised): 58 min on 32 vCPUs (Intel Xeon).", "r²SCAN+U relaxation, out of memory (80 atoms, 60 k-points, spin-polarised): 23 s on 32 vCPUs (AMD EPYC).", "r²SCAN+U relaxation, unconverged (80 atoms, 60 k-points, spin-polarised, 6 steps): 2.3 h on 32 vCPUs (AMD EPYC).", "HSE06 single point (80 atoms, 8 k-points, spin-polarised): 6.8 min on 32 vCPUs (AMD EPYC).", "Together these used 224 vCPU-hours.", "Its runs, timed or not, include those on its pure end members."]}}